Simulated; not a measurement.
{"formula": "YPt7Bi2P2", "space_group": "I4/mmm", "property": "plasma frequency and Fermi velocity", "method": {"name": "r²SCAN", "program": "The DFT code and BoltzTraP2 26.3.1", "known_error": "In our tests on 28 metals, its plasma frequencies missed the measured ones by 13% in the median and were mostly too high, most of all in the magnets Fe and FeSn, at 1.7 and 2.6 times the measured."}, "notes": ["BoltzTraP2 interpolated the bands from 1596 irreducible k-points. The sums over the Fermi surface are at 300 K, without spin–orbit coupling. The plasma frequency is Drude's, unscreened. All electrons are taken to have one mean free path λ, which isn't calculated. Correlations that make electrons heavier are left out."], "structure": {"cell": {"a": 3.994, "c": 29.431}, "sites": [["Y", "2a", 0, 0, 0], ["Pt", "2b", 0, 0, 0.5], ["Pt", "4e", 0, 0, 0.3058], ["Pt", "8g", 0, 0.5, 0.0738], ["Bi", "4e", 0, 0, 0.21], ["P", "4e", 0, 0, 0.383]], "relaxed_in": "r²SCAN", "starting_structure": "a calculated one from the Alexandria database"}, "values": {"plasma_frequency_eV": 3.98, "rms_fermi_velocity_1e5_m_per_s": 6.5, "resistivity_times_mean_free_path_1e-16_ohm_m2": 21.6, "lowest_plasma_frequency_eV": 3.45, "highest_plasma_frequency_eV": 4.21, "resistivity_times_mean_free_path_along_best_axis_1e-16_ohm_m2": 19.6, "resistivity_times_mean_free_path_along_worst_axis_1e-16_ohm_m2": 27.2}, "ground_state": {"method": "r²SCAN", "program": "dft", "energy_above_hull_meV_per_atom": 0, "magnetic_order": "none"}, "notes_on_the_results": {"notes": ["The plasma frequency is 4.21 eV in the ab plane and 3.45 along c, with a root mean square of 3.98. On their own k-mesh, these sums have 0.28 states per eV and atom at the Fermi level.", "The resistivity times λ is 19.6 × 10⁻¹⁶ Ω m² in the ab plane and 27.2 along c, with a harmonic mean of 21.6."]}, "run_times": {"this_property": ["r²SCAN single point with band energies (12 atoms, 200 k-points, bands at 45 k-points): 23 s on 4 vCPUs (AMD EPYC).", "r²SCAN single point with band energies, 9 runs (12 atoms, 200 k-points): from 14 s (bands at 119 k-points) to 41 s (bands at 798 k-points) on 16 vCPUs (AMD EPYC), summing to 4.7 min.", "BoltzTraP2, band interpolation and Boltzmann transport, 5 runs (12 atoms, 10 bands): from 7 s (45 irreducible k-points) to 23 s (1,596 irreducible k-points) on 4 vCPUs (Intel Xeon), summing to 64 s.", "Together these used 80 vCPU-minutes."]}}